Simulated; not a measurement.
{"formula": "LiH", "space_group": "Fm-3m", "property": "sound speeds, the Debye temperature, and rough estimates of the thermal conductivity", "method": {"name": "Christoffel's equation for sound, starting from the crystal as relaxed in MS2", "program": "VASP 6.6.1", "run_in": "MS2", "by_quantity": ["Debye temperature, longitudinal speed of sound, transverse speed of sound: MS2, from the elastic constants"], "in_general": "The elastic constants, from strained cells in the ground state's own method, give the speeds and the Debye temperature. Cahill's model gives the conductivity of a glass, and Slack's formula a rough one for the crystal, with no scattering calculated and the anharmonicity guessed from Poisson's ratio. In our test on 51 measured crystals, with r²SCAN's elastic constants, Slack's was typically off by a factor of 2.6, either way. The ground state's own program gives the stresses. Our own scripts fit the elastic constants to them, and apply the published formulas.", "as_run": ["VASP left the PAW compensation charge out of the functional (LNOAUGXC), except in each run's rough start in PBEsol."]}, "values": {"longitudinal_sound_speed_of_a_polycrystal_in_km/s": 10.92, "shear_sound_speed_of_a_polycrystal_in_km/s": 7.43, "Debye_mean_of_the_sound_speeds_in_km/s": 8.08, "highest_sound_speed_in_any_direction_in_km/s": 11.35, "lowest_sound_speed_in_any_direction_in_km/s": 6.79, "acoustic_impedance_of_a_polycrystal_in_MRayl": 9.2, "Debye_temperature_from_the_elastic_constants_in_K": 1212, "least_lattice_thermal_conductivity_at_300_K_by_Cahill's_model_in_W/(m_K)": 1.9, "lattice_thermal_conductivity_at_300_K_by_Slack's_formula_in_W/(m_K)": 125.7}, "structure": {"cell": {"a": 3.965}, "sites": [["Li", "4a", 0, 0, 0], ["H", "4b", 0.5, 0.5, 0.5]], "relaxed_in": "MS2", "starting_structure": "a measured one, of the deuterated compound, from the Crystallography Open Database"}, "notes_on_the_results": {"notes": ["Sound, from the elastic constants by VASP's MS2: in a polycrystal 10.92 km/s lengthwise and 7.43 in shear, from a bulk modulus of 38.5 GPa, a shear modulus of 46.5 GPa and a density of 0.84 g/cm³. Its acoustic impedance is 9.2 MRayl.", "The three waves' speeds in km/s are 10.35, 7.89 and 7.89 along a. Over all directions they range from 6.79 to 11.35.", "Debye temperature: 1212 K, from a mean speed of 8.08 km/s, which is over the single crystal's directions and weights the slowest waves most.", "Cahill's model gives 1.90 W/(m K) at 300 K for the conductivity that its lattice would have as a glass, which is roughly the least that it could have.", "Slack's formula gives 130 W/(m K) at 300 K, for 2 atoms in the primitive cell and a Grüneisen parameter of 0.90, which is only guessed from Poisson's ratio, 0.07. No scattering of phonons was calculated.", "VASP left the PAW compensation charge out of the functional (LNOAUGXC), except in each run's rough start in PBEsol. The crystal was first relaxed again with that setting, which made its volume 0.5% larger. This calculation doesn't test the error that LNOAUGXC itself brings.", "Each strained cell's stress is from a further run on its relaxed atoms, which was restarted until that stress changed by under 0.004 GPa."]}, "run_times": {"this_calculation": ["VASP, MS2 single point for the elastic constants, 4 runs (2 atoms): from 18 s (7×7×7 k-mesh, light settings) to 1.7 min (10×10×10 k-mesh, restarted until its stress was steady) on 4 vCPUs, summing to 3.9 min.", "The learned potential PET-OMat, finite-difference Hessian to precondition DFT's relaxation for the elastic constants, 3 runs (2 atoms): 2 to 12 s each on 4 vCPUs, summing to 16 s.", "VASP, MS2 relaxation for the elastic constants (2 atoms, 7×7×7 k-mesh, 3 steps): 81 s on 4 vCPUs (Intel Xeon).", "VASP, MS2 relaxation in a fixed cell for the elastic constants, 2 runs (2 atoms, 10×10×10 k-mesh, 1 step): 46 to 60 s each on 4 vCPUs (AMD EPYC).", "Together these used 29 vCPU-minutes."]}}